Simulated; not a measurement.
{"formula": "CuHg3S4", "space_group": "Pmn2_1", "property": "Bader charges", "method": {"name": "r²SCAN, with Bader's analysis of the density", "program": "our DFT code", "known_error": "In our tests on over 100 crystals, our DFT code's and VASP's mean charges of an element differed by 0.01 e in the median, and by about 0.3 e at most, in perchlorates, where our DFT code's match a calculation with all the electrons."}, "notes": ["A Bader charge is not an oxidation state: in a salt it's usually smaller, and in an alloy it also counts how the atoms share the space.", "Our own script averages the atoms' charges, and gives any maximum of the density on a bond between two like atoms of a non-metal or metalloid to those atoms.", "Electrons between the atoms, as in an electride, count as an atom's unless the density has a maximum there.", "The values leave out spin–orbit coupling."], "values": {"mean_charges_e": {"Cu": 0.65, "Hg": 0.58, "S": -0.6}, "mean_basin_volumes_Å3": {"Cu": 13.5, "Hg": 24.7, "S": 25.0}}, "structure": {"cell": {"a": 8.038, "b": 6.989, "c": 6.672}, "sites": [["Cu", "2a", 0, 0.1696, 0], ["Hg", "2a", 0, 0.8399, 0.4967], ["Hg", "4b", 0.2498, 0.6701, 0.9932], ["S", "2a", 0, 0.1718, 0.6605], ["S", "2a", 0, 0.8656, 0.1147], ["S", "4b", 0.2301, 0.3223, 0.1125]], "relaxed_in": "r²SCAN", "starting_structure": "a calculated one from the Alexandria database"}, "ground_state": {"method": "r²SCAN", "program": "our DFT code", "energy_above_hull_meV_per_atom": 63, "magnetic_order": "none"}, "run_times": {"this_property": ["Our DFT code, r²SCAN single point with Bader charges (16 atoms, 240 k-points): 35 s on 16 vCPUs (Intel Xeon)."]}}